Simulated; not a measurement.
{"formula": "Hf3NbS8", "space_group": "R-3m", "property": "one free layer's structure and bands, and the energy to peel it off the crystal", "method": {"name": "r²SCAN+rVV10", "program": "dft", "known_error": "Layers with moments or a Hubbard U are all but untested against measurement, and in our tests of r²SCAN+rVV10 on others its exfoliation energies lay within the wide scatter of measurements for three crystals and 35% under the one measurement for a fourth, and of gapless layers only graphene has been compared, whose work function it put 0.3 eV too low."}, "notes": ["The layer's values leave out spin–orbit coupling.", "The free layer keeps the order of spins that it has within the crystal, though the crystal as a whole is antiferromagnetic, and no other was tried.", "r²SCAN can give a metal moments that the real one lacks, so the layer's may be false, and so may the bands that it has with them.", "The shortest contact between the crystal's layers is S–S.", "The layer was relaxed with about 14 Å of vacuum between its images, keeping its symmetry, and wasn't tested for distortions or unstable vibrations. Its cell is converged to about 0.3% by its stress, with any steps made between relaxations in fixed cells.", "The space group and the ground state are the bulk crystal's, as are the sizes of the errors in the later notes, though their warnings about the method hold for the layer too."], "caution": "Some of these results are doubtful; see the notes after them.", "structure": {"free_layer": {"layer_group_in_its_standard_setting": "p-3m1", "cell": {"a": 7.155, "b": 7.155, "gamma": 120.0}, "columns": ["element", "x", "y", "height_Å", "moment_within_its_sphere_μB"], "atoms": [["Hf", 0.0, 0.5, 0.0, 0.03], ["Hf", 0.5, 0.0, 0.0, 0.03], ["Hf", 0.5, 0.5, 0.0, 0.03], ["Nb", 0.0, 0.0, 0.0, 0.5], ["S", 0.3333, 0.6667, -1.462, 0.0], ["S", 0.3283, 0.1641, -1.454, 0.0], ["S", 0.8359, 0.1641, -1.454, 0.0], ["S", 0.8359, 0.6717, -1.454, 0.0], ["S", 0.1641, 0.3283, 1.454, 0.0], ["S", 0.1641, 0.8359, 1.454, 0.0], ["S", 0.6717, 0.8359, 1.454, 0.0], ["S", 0.6667, 0.3333, 1.462, 0.0]], "relaxed_in": "r²SCAN+rVV10"}, "bulk_crystal": {"cell": {"a": 7.155, "c": 17.963}, "sites": [["Hf", "9d", 0.5, 0, 0.5], ["Nb", "3b", 0, 0, 0.5], ["S", "6c", 0, 0, 0.248], ["S", "18h", 0.164, 0.836, 0.5809]], "relaxed_in": "r²SCAN+rVV10", "starting_structure": "a calculated one from the Alexandria database"}}, "values": {"exfoliation_energy_meV_per_Å2": 17.7, "exfoliation_energy_meV_per_atom": 65, "exfoliation_energy_from_a_better_stacking_meV_per_Å2": 19.4, "layer_band_gap_eV": 0.0, "layer_states_at_fermi_level_per_eV_per_atom": 0.18, "layer_gap_of_one_spin_eV": 1.2, "layer_work_function_eV": 5.53, "layer_magnetic_order": "ferromagnetic", "layer_net_moment_μB_per_formula_unit": 1.0, "layer_thickness_between_outermost_nuclei_Å": 2.92, "layer_strain_when_freed_percent": 0.0, "layer_spacing_in_the_crystal_Å": 5.99, "shortest_contact_between_layers_Å": 3.68}, "ground_state": {"method": "r²SCAN+rVV10", "program": "dft", "energy_above_hull_meV_per_atom": 52, "magnetic_order": "antiferromagnetic"}, "notes_on_the_results": {"notes": ["By an estimate from runs of rigid layers, the crystal would gain 1.8 meV/Å² by sliding its layers to another stacking.", "The layer is a half-metal, whose Fermi level lies in the gap of one spin.", "The remaining notes are on the crystal's structure and ground state.", "The crystal's relaxation began in space group C2/m with 12 atoms in the primitive cell, and ended within 0.03 Å of the higher symmetry of space group R-3m.", "DFT often gives a metal weak moments that the real one lacks, so this one's may not be real.", "The ground state's Fermi level lies about 0.4 eV above a gap of about 0.6 eV, with 2 electrons between them for every 24 atoms."]}, "run_times": {"this_property": ["r²SCAN+rVV10 single point, 10 runs (spin-polarised): from 13 s (12 atoms, 64 k-points, cell with vacuum) to 5.5 min (24 atoms, 384 k-points) on 16 vCPUs (AMD EPYC), summing to 34 min.", "r²SCAN+rVV10 relaxation in a fixed cell, 2 runs (12 atoms, 64 k-points, spin-polarised, cell with vacuum, 4 steps): 19 to 20 s each on 16 vCPUs (AMD EPYC).", "r²SCAN+rVV10 single point with band energies, 2 runs (12 atoms, 64 k-points, spin-polarised, cell with vacuum): 23 s (bands at 18 k-points) and 32 s (bands at 54 k-points) on 16 vCPUs (AMD EPYC).", "Together these used 9.4 vCPU-hours."]}}